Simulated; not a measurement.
{"formula": "K2Sn2Se5", "space_group": "C2/c", "property": "relaxed structure and formation energy", "method": {"name": "r²SCAN+rVV10", "program": "dft", "known_error": "On compounds with a large volume per atom in our tests, it missed measured formation enthalpies by 0.06 eV per atom and volumes by 1.7% on average. Its competing phases and elements may have used any of our builds. Put on one zero, their energies agreed within 0.13 meV per atom in nine of ten, but about one magnetic run in fifty ended in another state."}, "notes": ["A learned potential took the relaxation's first steps, and DFT finished it. No distortion of lower symmetry was looked for, except any that an order of spins or orbitals brings, so the crystal may be unstable against one.", "The values with spin–orbit coupling rest on a further run, with no atom moved. All the others leave it out.", "The hull is built from a list of measured and predicted phases of these elements, in the same method. Most of those were relaxed by a learned potential and then loosely by DFT, which in a few left the potential's cell as it was.", "A label such as Se1 counts that element's sites, in the structure's order.", "The formation energy is relative to bcc K, grey Sn and trigonal Se.", "Our list of phases has no other structure of this formula, so none was compared.", "The gap in r²SCAN+rVV10 is typically 20 to 30% too narrow, by our tests."], "structure": {"cell": {"a": 11.564, "b": 8.068, "c": 12.033, "beta": 108.19}, "sites": [["K", "8f", 0.2331, 0.1656, 0.3193], ["Sn", "8f", 0.0946, 0.3453, 0.941], ["Se", "4e", 0, 0.8282, 0.25], ["Se", "8f", 0.0205, 0.3622, 0.1219], ["Se", "8f", 0.1948, 0.042, 0.0394]], "relaxed_in": "r²SCAN+rVV10", "before_relaxation": {"source": "a calculated one from the Materials Project", "space_group": "C2/c", "cell": {"a": 11.67, "b": 8.241, "c": 12.096, "beta": 108.39}, "sites": [["K", "8f", 0.2303, 0.1677, 0.3194], ["Sn", "8f", 0.0951, 0.3476, 0.9417], ["Se", "4e", 0, 0.8201, 0.25], ["Se", "8f", 0.0188, 0.3635, 0.1198], ["Se", "8f", 0.1947, 0.0465, 0.0381]]}}, "values": {"formation_energy_eV_per_atom": -0.865, "energy_above_hull_meV_per_atom": 0, "cohesive_energy_eV_per_atom": 3.34, "band_gap_eV": 1.28, "gap_is_direct": false, "least_direct_gap_eV": 1.44, "density_g_per_cm3": 4.42, "volume_Å3_per_atom": 29.63, "magnetic_order": "none", "formation_energy_with_spin_orbit_eV_per_atom": -0.862, "band_gap_with_spin_orbit_eV": 1.28, "least_direct_gap_with_spin_orbit_eV": 1.42, "dimensions_of_bonding": 3, "is_polar": false, "nearest_neighbours_Å": {"Sn–Se": 2.54, "K–Se": 3.25}, "neighbours": {"K": "8 Se at 3.25 to 3.74 Å [1 more Se at 4.10 Å]", "Sn": "5 Se at 2.54 to 2.81 Å [SnSe₅ trigonal bipyramid]", "Se1": "2 Sn at 2.62 Å (115° apart) and 4 K (2 at 3.68 and 2 at 3.74 Å)", "Se2": "2 Sn at 2.58 and 2.70 Å (94° apart) and 3 K (1 at 3.25, 1 at 3.59 and 1 at 3.65 Å)", "Se3": "2 Sn at 2.54 and 2.81 Å (89° apart) and 3 K (1 at 3.28, 1 at 3.41 and 1 at 3.45 Å)"}, "shortest_distances_of_other_pairs_Å": {"Sn–Sn": 3.76, "K–Sn": 3.92}, "lowest_mixture_of_other_formulas": [{"formula": "K4Sn3Se8", "space_group": "Ccce", "share_of_atoms": 0.833, "formation_energy_eV_per_atom": -0.941, "structure_is_from": "the Materials Project"}, {"formula": "SnSe2", "space_group": "P-3m1", "share_of_atoms": 0.167, "formation_energy_eV_per_atom": -0.443, "structure_is_from": "the Materials Project"}], "energy_above_that_mixture_meV_per_atom": -7}, "notes_on_the_results": {"notes": ["Through its 5 Se, Sn shares edges with 2 Sn, and a corner with 1 Sn (Sn–Se–Sn 115°). That count leaves out K.", "The relaxed crystal is itself among the listed phases, one from the Materials Project, and the Materials Project or the COD lists a sample in its space group.", "No moments survive from a start with parallel spins.", "The band gap is indirect, from the zone-boundary point k = (1, 0, 0) to Γ. The least direct gap lies at a point near k = (0, 0.25, 0). Here k is in the reciprocal axes of the conventional cell."]}, "run_times": {"relaxation_and_ground_state": ["r²SCAN+rVV10 single point, 2 runs (18 atoms): 11 s (24 k-points, spin-polarised) and 13 s (72 k-points) on 16 vCPUs (AMD EPYC).", "r²SCAN+rVV10 single point (18 atoms, 15 k-points): 14 s on 4 vCPUs (AMD EPYC).", "r²SCAN+rVV10 relaxation (18 atoms, 24 k-points, 6 steps): 20 s on 16 vCPUs (AMD EPYC).", "r²SCAN+rVV10 single point with band energies, 2 runs (18 atoms, 24 k-points): 22 s (bands at 34 k-points) and 28 s (bands at 50 k-points) on 16 vCPUs (AMD EPYC).", "r²SCAN+rVV10+SOC single point with band energies (18 atoms, 15 k-points, bands at 12 k-points): 26 s on 16 vCPUs (AMD EPYC).", "Together these used 33 vCPU-minutes."]}}